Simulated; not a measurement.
{"formula": "YBiO2I2", "space_group": "P4mm", "property": "effective masses", "method": {"name": "r²SCAN+rVV10 without spin–orbit coupling or phonons, as the bare bands' conductivity masses, averaged over each edge's carriers at 300 K", "program": "The DFT code and BoltzTraP2 26.3.1", "known_error": "Without spin–orbit coupling, masses in compounds of Tl, Pb, Bi, Po or At can be far off, and in our tests on two lead chalcogenides were about four times the measured ones or more."}, "notes": ["A carrier's mass is the harmonic mean over directions.", "The distance to the next band is the least at one k-point, among the states within 0.1 eV of the edge.", "Spin–orbit coupling on its heavy atoms can change the masses markedly.", "Values are capped at 50 mₑ. A heavier mass is only rough, and the interpolation's noise can make it far too light.", "The remaining notes are on the crystal's structure and ground state.", "Without spin–orbit coupling, a wide gap in r²SCAN+rVV10 of an oxide of Bi is typically within about 10% of the measured edge of absorption.", "With spin–orbit coupling a gap in r²SCAN+rVV10 is usually too narrow, so it needn't be nearer the real one than the gap without."], "values": {"electron_mass_mₑ": 0.28, "electron_masses_by_direction_mₑ": {"in the ab plane": 0.22, "along c": 0.6}, "electron_density_of_states_mass_mₑ": 0.29, "effective_density_of_conduction_states_at_300_K_per_cm3": 4e+18, "conduction_bottom_at": "Z", "distance_to_the_next_conduction_band_eV": 1.73, "hole_mass_mₑ": 0.72, "hole_masses_by_direction_mₑ": {"in the ab plane": 0.48, "along c": "over 50"}, "hole_density_of_states_mass_mₑ": 3.4, "effective_density_of_valence_states_at_300_K_per_cm3": 1.5e+20, "valence_top_at": "R", "distance_to_the_next_valence_band_eV": 0.43}, "structure": {"cell": {"a": 3.955, "c": 9.221}, "sites": [["Y", "1a", 0, 0, 0], ["Bi", "1b", 0.5, 0.5, 0.25], ["O", "2c", 0.5, 0, 0.1173], ["I", "1a", 0, 0, 0.4543], ["I", "1b", 0.5, 0.5, 0.7989]], "relaxed_in": "r²SCAN+rVV10", "starting_structure": "a calculated one from the Open Quantum Materials Database"}, "ground_state": {"method": "r²SCAN+rVV10", "program": "dft", "energy_above_hull_meV_per_atom": 20, "magnetic_order": "none"}, "notes_on_the_results": {"notes": ["Holes, whose edge lies at R: 0.48 mₑ in the ab plane and 470 along c, with a harmonic mean of 0.72. Their density-of-states mass, with all bands and valleys, is 3.36 mₑ. At the edge's own wavevector, the next band lies 0.53 eV lower. Among the states within 0.1 eV of the edge, that vertical distance falls to about 0.43 eV."]}, "run_times": {"this_property": ["r²SCAN+rVV10 single point with band energies, 3 runs (6 atoms, 64 k-points): from 9 s (bands at 1 k-point) to 26 s (bands at 154 k-points) on 4 vCPUs (Intel Xeon), summing to 49 s.", "r²SCAN+rVV10 single point with band energies, 4 runs (6 atoms, 64 k-points): from 8 s (bands at 251 k-points) to 16 s (bands at 320 k-points) on 16 vCPUs (Intel Xeon), summing to 52 s.", "BoltzTraP2, band interpolation and Boltzmann transport (6 atoms, 3 bands, 672 irreducible k-points): 17 s on 4 vCPUs (AMD EPYC).", "Together these used 18 vCPU-minutes."]}}